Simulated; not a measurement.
{"formula": "SbAsO3", "space_group": "P2_1/c", "property": "core-level shift in X-ray photoemission", "of": {"line": "As 3d", "reference": "arsenic, in space group 166"}, "method": {"name": "r²SCAN without spin–orbit coupling, with a core electron taken out of one atom in a supercell of 80 atoms, and the valence electrons relaxed (ΔSCF). Our own script subtracts the reference crystal's result", "program": "VASP 6.6.1, with our DFT code and pydefect 0.10.1 for a charged supercell's images", "known_error": "In our tests on 16 lines of oxides with a gap, 11 shifts were 0.4 to 1.5 eV above the measured ones, by 1.1 on average, and the others, which were Ti's and those of the narrow-gap Bi₂O₂Se, were up to 0.8 below them."}, "notes": ["The hole leaves the supercell charged. The screening part includes a correction of +0.43 eV for its periodic images, with the electrons' permittivity of 4.0 to 4.6 that our DFT code gives in r²SCAN.", "Where As is bonded to oxygen or fluorine, as here, its line is less sure than usual. In our tests on oxides, a second code's shifts differed from VASP's by 0.3 to 0.5 eV.", "Counted from the valence band's top, as the known error's measurements of such crystals are too, a shift tells as much of that top as of the atom's charge. Counted from the Fermi level, as most spectra are, the line would lie higher by up to that top's real distance from the conduction band. The top is r²SCAN's, whose error differs between kinds of state, so a small shift between two crystals with unlike tops may be the functional's.", "A positive shift is a higher binding energy than the reference's. The initial-state part is from the level's depth in the ground state, and the screening part is positive where the hole is screened less well than in the reference. Satellites, vibrations and surfaces are left out.", "The level's depth is from the crystal's own cell, and the screening part from two runs of the supercell with the same settings, with the hole and without. There the hole's atom is a species of its own, and the others may have softer PAW files.", "The reference was calculated at its measured structure.", "The remaining notes are on the crystal's structure and ground state.", "The gap in r²SCAN+rVV10 is typically 20 to 30% too narrow, by our tests."], "caution": "Some of these results are doubtful; see the notes after them.", "values": {"binding_energy_from_the_valence_band_top_eV": 41.86, "binding_energy_shift_eV": 0.16, "initial_state_part_eV": -1.4, "screening_part_eV": 1.57, "counted_from": "the valence band's top", "reference_counted_from": "the Fermi level"}, "structure": {"cell": {"a": 4.553, "b": 13, "c": 6.735, "beta": 127.26}, "sites": [["Sb", "4e", 0.1846, 0.1444, 0.1772], ["As", "4e", 0.2801, 0.094, 0.7442], ["O", "4e", 0.0162, 0.5935, 0.6658], ["O", "4e", 0.1369, 0.2102, 0.5687], ["O", "4e", 0.3452, 0.6396, 0.4526]], "relaxed_in": "r²SCAN+rVV10", "starting_structure": "a measured one from the Crystallography Open Database"}, "ground_state": {"method": "r²SCAN+rVV10", "program": "our DFT code", "energy_above_hull_meV_per_atom": 0, "magnetic_order": "none"}, "notes_on_the_results": {"notes": ["In the supercell of the reference, arsenic, the hole raises the Fermi level by 0.2 eV, so these energies may all be too low by up to that much."]}, "run_times": {"this_property": ["Our DFT code, r²SCAN DFPT permittivity and Born charges with their ground state (20 atoms, 30 k-points, further k-points of its own for the field's response): 19 s on 16 vCPUs (AMD EPYC).", "pydefect, image-charge correction: 3 s on 4 vCPUs (AMD EPYC).", "Its runs, timed or not, include those on its reference."]}}